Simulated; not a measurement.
{"formula": "CaMn2As2", "space_group": "P-3m1", "property": "Raman spectrum", "method": {"name": "harmonic modes at Γ, from force constants by displacements in r²SCAN", "program": "The DFT code, with our own scripts for the modes and their symmetries", "known_error": "In our tests on 11 magnets with a gap, ten of them with a U, half of 62 measured Raman lines were met within 1.2%, and nine in ten within 3.8%."}, "notes": ["Only a few kinds of bond are examined in naming a mode's motion, so it may also stretch others.", "Scattering by magnons is left out.", "The remaining notes are on the crystal's structure and ground state.", "A non-collinear magnetic order, of which none was calculated, may be lower.", "r²SCAN can choose the wrong magnetic order, or give one to a crystal that really has none."], "caution": "The crystal's structure or ground state is in some doubt; see the notes after the results.", "structure": {"cell": {"a": 4.225, "c": 6.968}, "sites": [["Ca", "1a", 0, 0, 0], ["Mn", "2d", "1/3", "2/3", 0.3797], ["As", "2d", "1/3", "2/3", 0.7414]], "relaxed_in": "r²SCAN", "starting_structure": "a calculated one from the Materials Project"}, "values": {"lines_allowed_by_symmetry": 4, "strongest_line_cm-1": null, "strongest_line_percent_of_area": null, "strongest_line_efficiency_1e-9_per_cm_per_sr": null, "total_efficiency_1e-9_per_cm_per_sr": null, "lines": [{"frequency_cm-1": 100, "symmetry": "Eg", "kinetic_energy_and_motion": "As 59%, Mn 41%"}, {"frequency_cm-1": 163, "symmetry": "A1g", "kinetic_energy_and_motion": "As 56%, Mn 44%"}, {"frequency_cm-1": 206, "symmetry": "Eg", "kinetic_energy_and_motion": "Mn 59%, As 41%; stretches Mn–As"}, {"frequency_cm-1": 208, "symmetry": "A1g", "kinetic_energy_and_motion": "Mn 56%, As 44%; stretches Mn–As"}], "optical_modes_by_where_symmetry_allows_them": {"Raman": "2A1g + 2Eg", "infrared": "2A2u + 2Eu"}}, "ground_state": {"method": "r²SCAN", "program": "dft", "energy_above_hull_meV_per_atom": 0, "magnetic_order": "antiferromagnetic"}, "notes_on_the_results": {"notes": ["The lines' areas aren't calculated. The DFT code gives a magnet's only in a GGA, and in PBEsol without a U this one has no gap, or almost none.", "A separate calculation of its harmonic spectrum, by frozen waves, found no imaginary mode at its own wavevectors.", "The remaining notes are on the crystal's structure and ground state.", "Learned potentials relaxed some other structures of this formula and put them higher, and DFT didn't calculate them, so one may still be lower.", "In rougher runs, whose k-points may differ, another magnetic order lies only 0.3 meV per Mn above the one that is given, and has a gap in r²SCAN that is about 0.6 eV wider.", "Without a U, the gap in r²SCAN of a compound with moments on an open d shell can be several times too narrow."]}, "run_times": {"this_property": ["r²SCAN finite-difference Γ-point phonons with their ground state (5 atoms, 243 k-points, spin-polarised): 1.8 min on 16 vCPUs (AMD EPYC).", "PBEsol single point (5 atoms, 144 k-points, spin-polarised): 6 s on 4 vCPUs (Intel Xeon).", "Together these used 29 vCPU-minutes."]}}